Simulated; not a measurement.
{"formula": "C23H14O3", "space_group": "P-1", "property": "electric field gradients and quadrupole couplings", "method": {"name": "r²SCAN+rVV10", "program": "dft", "known_error": "In our tests on 74 crystals, 83 quadrupole couplings of various elements lay typically 10% from the measured ones, and within 25% four times in five, though small ones can be far off."}, "notes": ["The gradients are for atoms at rest. Vzz is the tensor's principal value of largest size. A coupling is the size of eQVzz/h, for the isotope's tabulated quadrupole moment Q (Stone, IAEA, INDC(NDS)-0833, 2021). A site's number counts its element's sites in the structure's order.", "Our tests had no ²H. Where water or a CH₃, NH₃ or NH₄ group turns, a measured coupling is an average, and can be far smaller.", "The remaining notes are on the crystal's structure and ground state.", "In a crystal of molecules, the gap in r²SCAN+rVV10 was typically 35 to 45% narrower than by G₀W₀ in our tests."], "structure": {"cell": {"a": 9.208, "b": 9.585, "c": 10.153, "alpha": 63.21, "beta": 81.57, "gamma": 84.43}, "sites": [["C", "2i", 0.0222, 0.1184, 0.1858], ["C", "2i", 0.0665, 0.1257, 0.6189], ["C", "2i", 0.0636, 0.847, 0.4453], ["C", "2i", 0.0876, 0.99, 0.7479], ["C", "2i", 0.0933, 0.6186, 0.2066], ["C", "2i", 0.1137, 0.4914, 0.1741], ["C", "2i", 0.1534, 0.0908, 0.2493], ["C", "2i", 0.1729, 0.955, 0.3804], ["C", "2i", 0.1891, 0.7419, 0.1366], ["C", "2i", 0.2271, 0.4898, 0.0663], ["C", "2i", 0.2568, 0.3512, 0.0399], ["C", "2i", 0.2757, 0.4801, 0.755], ["C", "2i", 0.2736, 0.2004, 0.1801], ["C", "2i", 0.2898, 0.3511, 0.9057], ["C", "2i", 0.3041, 0.7389, 0.032], ["C", "2i", 0.3207, 0.4105, 0.65], ["C", "2i", 0.3216, 0.6153, 0.9948], ["C", "2i", 0.3253, 0.481, 0.4965], ["C", "2i", 0.3407, 0.2079, 0.8889], ["C", "2i", 0.3694, 0.2549, 0.7275], ["C", "2i", 0.386, 0.3938, 0.422], ["C", "2i", 0.4329, 0.1686, 0.6537], ["C", "2i", 0.442, 0.2409, 0.4993], ["H", "2i", 0.0041, 0.6206, 0.2885], ["H", "2i", 0.0057, 0.2239, 0.0849], ["H", "2i", 0.0399, 0.3949, 0.2292], ["H", "2i", 0.0807, 0.7425, 0.5464], ["H", "2i", 0.1522, 0.2101, 0.5667], ["H", "2i", 0.1891, 0.9682, 0.797], ["H", "2i", 0.1752, 0.8404, 0.1631], ["H", "2i", 0.2739, 0.9357, 0.4299], ["H", "2i", 0.2866, 0.6012, 0.4367], ["H", "2i", 0.3791, 0.8344, 0.9792], ["H", "2i", 0.3923, 0.4453, 0.3019], ["H", "2i", 0.411, 0.6143, 0.9129], ["H", "2i", 0.4743, 0.0496, 0.7142], ["H", "2i", 0.4908, 0.1788, 0.4363], ["O", "2i", 0.2342, 0.6154, 0.7207], ["O", "2i", 0.3542, 0.077, 0.9894], ["O", "2i", 0.3887, 0.1829, 0.2334]], "relaxed_in": "r²SCAN+rVV10", "starting_structure": "a measured one from the Crystallography Open Database"}, "values": {"sites": {"C1": {"Vzz_1e21_V_per_m2": 3.38, "asymmetry": 0.12}, "C2": {"Vzz_1e21_V_per_m2": 3.57, "asymmetry": 0.08}, "C3": {"Vzz_1e21_V_per_m2": 3.24, "asymmetry": 0.03}, "C4": {"Vzz_1e21_V_per_m2": 3.11, "asymmetry": 0.04}, "C5": {"Vzz_1e21_V_per_m2": 2.93, "asymmetry": 0.16}, "C6": {"Vzz_1e21_V_per_m2": 3.03, "asymmetry": 0.14}, "C7": {"Vzz_1e21_V_per_m2": 2.21, "asymmetry": 0.54}, "C8": {"Vzz_1e21_V_per_m2": 3.46, "asymmetry": 0.13}, "C9": {"Vzz_1e21_V_per_m2": 3.53, "asymmetry": 0.03}, "C10": {"Vzz_1e21_V_per_m2": 2.12, "asymmetry": 0.77}, "C11": {"Vzz_1e21_V_per_m2": 4.12, "asymmetry": 0.23}, "C12": {"Vzz_1e21_V_per_m2": 4.34, "asymmetry": 0.06}, "C13": {"Vzz_1e21_V_per_m2": 4.73, "asymmetry": 0.21}, "C14": {"Vzz_1e21_V_per_m2": 1.69, "asymmetry": 0.14}, "C15": {"Vzz_1e21_V_per_m2": 3.37, "asymmetry": 0.07}, "C16": {"Vzz_1e21_V_per_m2": 2.99, "asymmetry": 0.29}, "C17": {"Vzz_1e21_V_per_m2": 3.31, "asymmetry": 0.21}, "C18": {"Vzz_1e21_V_per_m2": 3.28, "asymmetry": 0.05}, "C19": {"Vzz_1e21_V_per_m2": 4.42, "asymmetry": 0.11}, "C20": {"Vzz_1e21_V_per_m2": 3.04, "asymmetry": 0.26}, "C21": {"Vzz_1e21_V_per_m2": 3.46, "asymmetry": 0.01}, "C22": {"Vzz_1e21_V_per_m2": 3.45, "asymmetry": 0.12}, "C23": {"Vzz_1e21_V_per_m2": 3.64, "asymmetry": 0.09}, "H1": {"Vzz_1e21_V_per_m2": 2.87, "asymmetry": 0.06, "isotope": "2H", "quadrupole_coupling_size_MHz": 0.198, "highest_NQR_line_MHz": 0.152}, "H2": {"Vzz_1e21_V_per_m2": 2.83, "asymmetry": 0.06, "isotope": "2H", "quadrupole_coupling_size_MHz": 0.195, "highest_NQR_line_MHz": 0.15}, "H3": {"Vzz_1e21_V_per_m2": 2.82, "asymmetry": 0.08, "isotope": "2H", "quadrupole_coupling_size_MHz": 0.195, "highest_NQR_line_MHz": 0.15}, "H4": {"Vzz_1e21_V_per_m2": 2.85, "asymmetry": 0.04, "isotope": "2H", "quadrupole_coupling_size_MHz": 0.197, "highest_NQR_line_MHz": 0.15}, "H5": {"Vzz_1e21_V_per_m2": 2.87, "asymmetry": 0.05, "isotope": "2H", "quadrupole_coupling_size_MHz": 0.198, "highest_NQR_line_MHz": 0.151}, "H6": {"Vzz_1e21_V_per_m2": 2.89, "asymmetry": 0.06, "isotope": "2H", "quadrupole_coupling_size_MHz": 0.199, "highest_NQR_line_MHz": 0.153}, "H7": {"Vzz_1e21_V_per_m2": 2.85, "asymmetry": 0.04, "isotope": "2H", "quadrupole_coupling_size_MHz": 0.197, "highest_NQR_line_MHz": 0.15}, "H8": {"Vzz_1e21_V_per_m2": 2.9, "asymmetry": 0.03, "isotope": "2H", "quadrupole_coupling_size_MHz": 0.2, "highest_NQR_line_MHz": 0.152}, "H9": {"Vzz_1e21_V_per_m2": 2.84, "asymmetry": 0.04, "isotope": "2H", "quadrupole_coupling_size_MHz": 0.196, "highest_NQR_line_MHz": 0.149}, "H10": {"Vzz_1e21_V_per_m2": 2.8, "asymmetry": 0.03, "isotope": "2H", "quadrupole_coupling_size_MHz": 0.193, "highest_NQR_line_MHz": 0.146}, "H11": {"Vzz_1e21_V_per_m2": 2.83, "asymmetry": 0.04, "isotope": "2H", "quadrupole_coupling_size_MHz": 0.196, "highest_NQR_line_MHz": 0.149}, "H12": {"Vzz_1e21_V_per_m2": 2.85, "asymmetry": 0.05, "isotope": "2H", "quadrupole_coupling_size_MHz": 0.197, "highest_NQR_line_MHz": 0.15}, "H13": {"Vzz_1e21_V_per_m2": 2.74, "asymmetry": 0.04, "isotope": "2H", "quadrupole_coupling_size_MHz": 0.19, "highest_NQR_line_MHz": 0.144}, "H14": {"Vzz_1e21_V_per_m2": 2.84, "asymmetry": 0.05, "isotope": "2H", "quadrupole_coupling_size_MHz": 0.196, "highest_NQR_line_MHz": 0.15}, "O1": {"Vzz_1e21_V_per_m2": -17.6, "asymmetry": 0.25, "Vzz_axis": "at 89° to its shortest bond (to C)", "isotope": "17O", "quadrupole_coupling_size_MHz": 10.9, "highest_NQR_line_MHz": 3.23}, "O2": {"Vzz_1e21_V_per_m2": -16.8, "asymmetry": 0.25, "Vzz_axis": "at 90° to its shortest bond (to C)", "isotope": "17O", "quadrupole_coupling_size_MHz": 10.4, "highest_NQR_line_MHz": 3.08}, "O3": {"Vzz_1e21_V_per_m2": -16.6, "asymmetry": 0.17, "Vzz_axis": "at 89° to its shortest bond (to C)", "isotope": "17O", "quadrupole_coupling_size_MHz": 10.3, "highest_NQR_line_MHz": 3.06}}}, "ground_state": {"method": "r²SCAN+rVV10", "program": "dft", "energy_above_hull_meV_per_atom": 235, "magnetic_order": "none"}, "notes_on_the_results": {"notes": ["By Löwdin's projections, O1's p orbital along the axis of Vzz holds 1.84 electrons, and the two across it 1.44 each on average; O2's p orbital along the axis of Vzz holds 1.83 electrons, and the two across it 1.44 each on average; O3's p orbital along the axis of Vzz holds 1.83 electrons, and the two across it 1.44 each on average. These counts move charge from anions to cations, so they compare only between sites with like neighbours, and to about 0.03 electron. In our tests such counts followed large changes of a gradient, but not always those of about 10%.", "The remaining notes are on the crystal's structure and ground state.", "Its volume ends 7% smaller than in the measured structure from which it began. The calculation leaves out thermal and zero-point expansion."]}, "run_times": {"this_property": ["r²SCAN+rVV10 single point with electric field gradients (80 atoms, 60 k-points): 65 s on 16 vCPUs (Intel Xeon).", "r²SCAN+rVV10 single point (80 atoms, 60 k-points): 1.8 min on 16 vCPUs (Intel Xeon).", "Together these used 45 vCPU-minutes."]}}